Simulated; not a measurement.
{"formula": "Cu10GaAl6", "space_group": "P-31m", "property": "orbital make-up of the electronic states", "method": {"name": "r²SCAN, with Löwdin's projections of the states", "program": "our DFT code", "known_error": "In our tests on 61 crystals, our DFT code and VASP agreed within 0.05 eV on a centre and 1 point on a share nine times in ten, but another choice of orbitals often changes a share by 10 to 60% of itself, and typically moves a centre by 0.1 eV, or by 0.3 for an early metal's d and 0.7 for a metal's p."}, "notes": ["Our DFT code projects the states on free atoms' orbitals, made orthogonal by Löwdin's method, and our own script averages over energy, so counts and shares are approximate.", "A shell's centre is the mean energy of the middle 80% of its filled states, over all its element's atoms, and its marks are the means around their 10% and 90% points. Its count includes its share of the bonds, so a formally empty shell has one too.", "Energies are from the Fermi level, and states are counted down to −12 eV, or −17 for Ga 4s, Ga 4p and Al 3p. A shell may have gaps between its marks, so its centre is a mean and needn't be a level. Weight in a distant band can pull a mark far out, and the centre too.", "Densities of states are of both spins, and are converged to about 5%, except beside narrow peaks and in dips. Those at the Fermi level are averaged over about 0.1 eV, so beside a steep edge they take in its tail.", "The rest of the states lies in shells that aren't named, such as most elements' outer s, or in no orbital, as between the atoms. Most metals' empty p shells aren't projected on, so their neighbours' counts and shares take in part of that weight."], "values": {"filled_shells": {"Cu 3d": {"electrons_per_atom": 9.7, "centre_eV": -3.98, "lower_mark_eV": -5.2, "upper_mark_eV": -2.8}, "Ga 4s": {"electrons_per_atom": 1.0, "centre_eV": -7.33, "lower_mark_eV": -10.8, "upper_mark_eV": -2.2}, "Ga 4p": {"electrons_per_atom": 2.6, "centre_eV": -4.33, "lower_mark_eV": -8.8, "upper_mark_eV": -1.0}, "Al 3p": {"electrons_per_atom": 2.7, "centre_eV": -4.46, "lower_mark_eV": -8.6, "upper_mark_eV": -1.0}}, "states_at_the_fermi_level_per_eV_per_atom": 0.2, "mean_states_per_eV_per_atom_in_ranges_from_the_fermi_level": {"−1.5 to 0 eV": 0.24, "−0.3 to 0 eV": 0.18, "0 to 0.3 eV": 0.23, "0 to 1.5 eV": 0.26}, "shares_at_the_fermi_level_percent": {"Al 3p": 44, "Cu 3d": 17, "Ga 4p": 6, "Ga 4s": 1, "the rest": 33}, "states_at_the_fermi_level_per_eV_per_atom_of_its_element": {"Cu 3d": 0.058, "Ga 4s": 0.049, "Ga 4p": 0.19, "Al 3p": 0.25}}, "structure": {"cell": {"a": 7.113, "c": 5.059}, "sites": [["Cu", "2c", "1/3", "2/3", 0], ["Cu", "2d", "1/3", "2/3", 0.5], ["Cu", "6k", 0.3023, 0, 0.3316], ["Ga", "1a", 0, 0, 0], ["Al", "6k", 0.3559, 0, 0.8132]], "relaxed_in": "r²SCAN", "starting_structure": "a calculated one from the Alexandria database"}, "ground_state": {"method": "r²SCAN", "program": "our DFT code", "energy_above_hull_meV_per_atom": 86, "magnetic_order": "none"}, "notes_on_the_results": {"notes": ["Within 1.5 eV of the Fermi level the density of states, per eV and atom and averaged over about 0.1 eV, is highest (0.37) at the lower end of that range. Within 1.5 eV of the Fermi level it is lowest (0.16) at −0.30 eV."]}, "run_times": {"this_property": ["Our DFT code, r²SCAN single point with density of states (17 atoms, 252 k-points, 1,573-point k-mesh for the density of states): 38 s on 16 vCPUs (Intel Xeon)."]}}